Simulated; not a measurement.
{"formula": "WC", "space_group": "P-6m2", "property": "dilute substitutional solute", "of": {"solute": "P"}, "method": {"name": "r²SCAN supercell, relaxed in a fixed cell and corrected for its strain", "program": "dft", "known_error": "In pure non-magnetic metals, plain r²SCAN missed 22 measured heats of solution by 0.13 eV on average and up to 0.5, 32 changes of volume by 0.6 Å³ and up to 3.8, with transition metals' the worst, and 18 bindings with a vacancy by 0.07 eV and up to 0.2, and all three heats at saturation were 0.3 to 0.7 eV too high; no compound was checked."}, "notes": ["One atom of P took the place of one of C or W in a supercell of 64 atoms that repeats every 9.6 Å, and the atoms were relaxed in the fixed cell. Each of two unlike sites was calculated.", "No site between the atoms was calculated. Each relaxation kept its starting symmetry, so a lower form with less would have been missed. Zero-point motion and the entropy of vibrations are left out.", "The values leave out spin–orbit coupling."], "caution": "Some of these results are doubtful; see the notes after them.", "structure": {"cell": {"a": 2.912, "c": 2.836}, "sites": [["W", "1a", 0, 0, 0], ["C", "1d", "1/3", "2/3", 0.5]], "relaxed_in": "r²SCAN", "starting_structure": "a measured one from the Crystallography Open Database"}, "values": {"replaces": "C", "heat_of_solution_from_its_element_eV": 0.64, "chemical_potential_of_the_replaced_atom_for_that_heat_from_its_element_eV": -0.35, "heat_of_solution_at_saturation_eV": 1.49, "change_of_volume_Å3_per_solute_atom": 8.3}, "ground_state": {"method": "r²SCAN", "program": "dft", "energy_above_hull_meV_per_atom": 0, "magnetic_order": "none"}, "notes_on_the_results": {"notes": ["Its heat of solution on C is 0.64 eV, counted from black P (space group Cmce; measured enthalpies start from red P or else from white P, which lies higher). That is for the growth of the host that favours the solute most, with a chemical potential, counted from the element at 0 K, of −0.35 eV for C, in equilibrium with elemental W. It would be 5.50 eV on W, in the growth that favours each. At saturation the heat on C is 1.49 eV, with chemical potentials, counted from the elements at 0 K, of −0.50 eV for P and 0.00 eV for C, in equilibrium with solid WP (structure by analogy). The higher that is, the less dissolves.", "Relaxing moves the nearest atoms: 6 W by 0.10 Å outwards on average. By the cell's stress and the host's bulk modulus, each atom of P would swell the crystal by 8.3 Å³, or 80% of a mean atom's volume. For the fixed cell's strain, 0.09 eV has been taken off its energy there. For so large a misfit, larger cells changed the heats by up to 0.2 eV in our tests. No moment was put on the solute."]}, "run_times": {"this_property": ["Choice of a supercell: 3 s on 16 vCPUs (AMD EPYC).", "r²SCAN single point, 4 runs: from 9 s (2 atoms, 6,912 k-points) to 96 s (64 atoms, 3×3×3 k-mesh, spin-polarised) on 4 vCPUs (Intel Xeon), summing to 2.3 min.", "r²SCAN single point, 2 runs (64 atoms): 63 s (3×3×3 k-mesh, spin-polarised) and 1.8 min (6×6×6 k-mesh) on 16 vCPUs (AMD EPYC).", "r²SCAN single point (64 atoms, 6×6×6 k-mesh): 5 s on one H100 GPU.", "r²SCAN relaxation in a fixed cell, 3 runs (64 atoms, 3×3×3 k-mesh): from 27 s to 33 s (both of those: 4 steps) on 16 vCPUs, summing to 92 s.", "r²SCAN relaxation in a fixed cell (64 atoms, 3×3×3 k-mesh, 5 steps): 6.6 min on 4 vCPUs (AMD EPYC 7R43).", "Together these used 1.8 vCPU-hours and 5 s of an H100.", "Its runs, timed or not, include those on the perfect crystal, but not any shared ones behind its elements' energies and its competing phases."]}}